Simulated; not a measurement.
{"series": "Quadrupole couplings: single H atoms in oxygen vacancies in amorphous In–Ga–Zn oxides in which Zn is 1/2 of the cations", "what_changes": "how much of the rest is Ga, in place of In, and the rate of cooling where the members' names differ in it", "about": "These values are gathered from the members' own records, and the series may have further members that aren't given here. A pair of members is compared in the methods that have both. The methods disagree on it if two put it in opposite orders, each by more than any stated margin, and it's otherwise too close to tell if one is within that margin. Signs are counted likewise. A percentage is null where the mean size is within the margin. Agreement between methods doesn't show that they're right.", "quantities": [{"quantity": "the mean over a film of the size of ²H's C_Q at an H on metal at charge +1, in MHz", "methods_and_checks": ["Plane-wave PAW DFT in VASP 6.6.1, with the potentials In_d, Ga_d_GW, Zn, O and H, at 450 eV, in a periodic amorphous cell of about 72 metal atoms, made self-consistent at the one k-point (¼, ¼, ¼). Each run begins with a rough one in PBEsol, which in a charged cell gives a BRMIX warning, as it starts from neutral atoms. Every run is a single point at a structure that r²SCAN relaxed in our DFT code, in a cell that a learned potential had quenched. A defect's structure is a minimum from a search about one site. It needn't be the lowest there, nor its charge the stable one. The cell has one defect for about 100 O, and a uniform background cancels any charge. Its O are matched to the perfect film's by the least movement, which also names any vacant site, and a distance from the defect is from the nearest of that site and its H. r²SCAN and LAK are meta-GGAs, and HSE06 is a screened hybrid. A quadrupole coupling, as NMR sees it, is C_Q = eQV_zz/h, where V_zz is the largest principal value in size of the electric field gradient at the nucleus, with the atoms at rest and no spin. η is that tensor's asymmetry, from 0 to 1, and near 1 the sign of C_Q means little. Q is 2.85783 for ²H, −25.58 for ¹⁷O, 772 for ¹¹⁵In, 107 for ⁷¹Ga and 122 for ⁶⁷Zn, in mb (Pyykkö, Mol. Phys. 116, 1328, 2018), the last good to 8%. The cores are frozen, so their polarisation is left out. The atoms described are any H, any hydroxyl's O, the nearest metal to any H on metal and, where electrons are trapped, the nearby metal or pair of metals whose spheres gain most s electrons in r²SCAN. Beside an H, those must also match the metals that hold the electrons in our DFT code. If that leaves no O or no metal, the most changed one is added, which is that within 4 Å whose 1s level the defect moves most, up or down. In, Ga and Zn count as bonded to O within 2.65, 2.35 and 2.5 Å, and to H within 2.45, 2.2 and 2.25, and H to O within 1.3. Against PySCF's r²SCAN with all electrons in 11 small molecules, the gradients at In, Ga and Zn were on average 10 to 12% too small with the usual potentials, and 2 to 4% with semicore ones, which free the next s and p shells. With either they were about 4% too small at O, and 3% too large at H. In four cells of amorphous InGaZnO₄, semicore potentials raised In's by 10%, Ga's by 9% and Zn's by 4%. No value here is corrected for that. In five defects' cells with the usual potentials, a cutoff of 600 eV or four k-points moved an element's in r²SCAN by under 1% on average. No larger cell was tried, and no second code has repeated a film. Against seven measured couplings of Zn, Ga and O in crystalline oxides and hydroxides, r²SCAN's median miss was 20%, which misses our bar of 15%, LAK's 20% and HSE06's 18%. r²SCAN's were 20 to 26% too small at three Ga, 43% at the one Zn, and up to 17% too large at three O. With semicore potentials, which we tried afterwards, its median miss was 18%. We found none at In or H, or in a film. Sites with no such form, which can be most of them, give no value. Two sites that lead to one form count once, and a quantity is over those that have it in all its methods. The methods share their atoms, so they can agree on a difference that is only the sample's scatter."], "members": [{"member": "In:Ga:Zn = 1:0:1, cooled at 10 K/ps", "note": "Over 21 values, with a standard error of about 0.003. In 5, the form leaves a lasting rearrangement of the film. In 1, the form lies over another that a wider search found at its site. In 1, the form relaxes to another structure in HSE06.", "r²SCAN": 0.047, "LAK": 0.048, "HSE06": 0.049}, {"member": "In:Ga:Zn = 5:1:6, cooled at 10 K/ps", "note": "Over 21 values, with a standard error of about 0.003. In 4, the form leaves a lasting rearrangement of the film. In 1, the form lies over another that a wider search found at its site.", "r²SCAN": 0.055, "LAK": 0.057, "HSE06": 0.057}, {"member": "In:Ga:Zn = 2:1:3, cooled at 10 K/ps", "note": "Over 21 values, with a standard error of about 0.003. In 2, the form leaves a lasting rearrangement of the film.", "r²SCAN": 0.051, "LAK": 0.052, "HSE06": 0.052}, {"member": "In:Ga:Zn = 1:1:2, cooled at 30 K/ps", "note": "Over 24 values, with a standard error of about 0.003. In 4, the form lies over another that a wider search found at its site. In 5, the form leaves a lasting rearrangement of the film.", "r²SCAN": 0.055, "LAK": 0.057, "HSE06": 0.057}, {"member": "In:Ga:Zn = 0:1:1, cooled at 10 K/ps", "note": "Over 24 values, with a standard error of about 0.003. In 3, the form leaves a lasting rearrangement of the film.", "r²SCAN": 0.071, "LAK": 0.073, "HSE06": 0.073}], "agreement": {"margin": 0.004, "all methods": {"on_each_member's_sign": {"agree": 5, "disagree": 0}, "on_each_pair's_order": {"agree": 6, "disagree": 0, "too_close_to_tell": 4}}, "LAK against r²SCAN": {"on_each_member's_sign": {"agree": 5, "disagree": 0}, "on_each_pair's_order": {"agree": 6, "disagree": 0, "too_close_to_tell": 4}, "mean_difference": 0.0016, "mean_absolute_difference_as_percent_of_the_mean_size": 2.9, "mean_absolute_difference_in_changes_between_members_as_percent_of_their_mean_size": 5.8}, "HSE06 against r²SCAN": {"on_each_member's_sign": {"agree": 5, "disagree": 0}, "on_each_pair's_order": {"agree": 6, "disagree": 0, "too_close_to_tell": 4}, "mean_difference": 0.0018, "mean_absolute_difference_as_percent_of_the_mean_size": 3.2, "mean_absolute_difference_in_changes_between_members_as_percent_of_their_mean_size": 3.8}}}, {"quantity": "the mean over a film of the size of ²H's C_Q at an H on metal at charge −1 (with two electrons trapped on metals), in MHz", "methods_and_checks": ["Plane-wave PAW DFT in VASP 6.6.1, with the potentials In_d, Ga_d_GW, Zn, O and H, at 450 eV, in a periodic amorphous cell of about 72 metal atoms, made self-consistent at the one k-point (¼, ¼, ¼). Each run begins with a rough one in PBEsol, which in a charged cell gives a BRMIX warning, as it starts from neutral atoms. Every run is a single point at a structure that r²SCAN relaxed in our DFT code, in a cell that a learned potential had quenched. A defect's structure is a minimum from a search about one site. It needn't be the lowest there, nor its charge the stable one. The cell has one defect for about 100 O, and a uniform background cancels any charge. Its O are matched to the perfect film's by the least movement, which also names any vacant site, and a distance from the defect is from the nearest of that site and its H. r²SCAN and LAK are meta-GGAs, and HSE06 is a screened hybrid. A quadrupole coupling, as NMR sees it, is C_Q = eQV_zz/h, where V_zz is the largest principal value in size of the electric field gradient at the nucleus, with the atoms at rest and no spin. η is that tensor's asymmetry, from 0 to 1, and near 1 the sign of C_Q means little. Q is 2.85783 for ²H, −25.58 for ¹⁷O, 772 for ¹¹⁵In, 107 for ⁷¹Ga and 122 for ⁶⁷Zn, in mb (Pyykkö, Mol. Phys. 116, 1328, 2018), the last good to 8%. The cores are frozen, so their polarisation is left out. The atoms described are any H, any hydroxyl's O, the nearest metal to any H on metal and, where electrons are trapped, the nearby metal or pair of metals whose spheres gain most s electrons in r²SCAN. Beside an H, those must also match the metals that hold the electrons in our DFT code. If that leaves no O or no metal, the most changed one is added, which is that within 4 Å whose 1s level the defect moves most, up or down. In, Ga and Zn count as bonded to O within 2.65, 2.35 and 2.5 Å, and to H within 2.45, 2.2 and 2.25, and H to O within 1.3. Against PySCF's r²SCAN with all electrons in 11 small molecules, the gradients at In, Ga and Zn were on average 10 to 12% too small with the usual potentials, and 2 to 4% with semicore ones, which free the next s and p shells. With either they were about 4% too small at O, and 3% too large at H. In four cells of amorphous InGaZnO₄, semicore potentials raised In's by 10%, Ga's by 9% and Zn's by 4%. No value here is corrected for that. In five defects' cells with the usual potentials, a cutoff of 600 eV or four k-points moved an element's in r²SCAN by under 1% on average. No larger cell was tried, and no second code has repeated a film. Against seven measured couplings of Zn, Ga and O in crystalline oxides and hydroxides, r²SCAN's median miss was 20%, which misses our bar of 15%, LAK's 20% and HSE06's 18%. r²SCAN's were 20 to 26% too small at three Ga, 43% at the one Zn, and up to 17% too large at three O. With semicore potentials, which we tried afterwards, its median miss was 18%. We found none at In or H, or in a film. Sites with no such form, which can be most of them, give no value. Two sites that lead to one form count once, and a quantity is over those that have it in all its methods. The methods share their atoms, so they can agree on a difference that is only the sample's scatter."], "members": [{"member": "In:Ga:Zn = 1:0:1, cooled at 10 K/ps", "note": "Over 18 values, with a standard error of about 0.003. In 17, the form is shallow in r²SCAN, and may ionise in a larger cell. In 18, the form is of a sort that in HSE06 is almost never as stable as charge +1, except in Ga-rich films with no In. In 2, the form relaxes to another structure in HSE06. In 8, the form lies over another that a wider search found at its site.", "r²SCAN": 0.056, "LAK": 0.058, "HSE06": 0.058}, {"member": "In:Ga:Zn = 5:1:6, cooled at 10 K/ps", "note": "Over 28 values, with a standard error of about 0.003. In 23, the form is shallow in r²SCAN, and may ionise in a larger cell. In 28, the form is of a sort that in HSE06 is almost never as stable as charge +1, except in Ga-rich films with no In. In 4, the form leaves a lasting rearrangement of the film. In 18, the form lies over another that a wider search found at its site. In 3, the form relaxes to another structure in HSE06.", "r²SCAN": 0.06, "LAK": 0.062, "HSE06": 0.062}, {"member": "In:Ga:Zn = 2:1:3, cooled at 10 K/ps", "note": "Over 25 values, with a standard error of about 0.003. In 7, the form leaves a lasting rearrangement of the film. In 11, the form lies over another that a wider search found at its site. In 25, the form is of a sort that in HSE06 is almost never as stable as charge +1, except in Ga-rich films with no In. In 19, the form is shallow in r²SCAN, and may ionise in a larger cell. In 3, the form relaxes to another structure in HSE06.", "r²SCAN": 0.055, "LAK": 0.057, "HSE06": 0.057}, {"member": "In:Ga:Zn = 1:1:2, cooled at 30 K/ps", "note": "Over 29 values, with a standard error of about 0.003. In 15, the form is shallow in r²SCAN, and may ionise in a larger cell. In 10, the form leaves a lasting rearrangement of the film. In 13, the form lies over another that a wider search found at its site. In 29, the form is of a sort that in HSE06 is almost never as stable as charge +1, except in Ga-rich films with no In.", "r²SCAN": 0.062, "LAK": 0.064, "HSE06": 0.064}, {"member": "In:Ga:Zn = 0:1:1, cooled at 10 K/ps", "note": "Over 27 values, with a standard error of about 0.002. In 27, the form is of a sort that in HSE06 is almost never as stable as charge +1, except in Ga-rich films with no In. In 8, the form lies over another that a wider search found at its site. In 3, the form is shallow in r²SCAN, and may ionise in a larger cell. In 3, the form leaves a lasting rearrangement of the film. In 1, the form relaxes to another structure in HSE06.", "r²SCAN": 0.07, "LAK": 0.073, "HSE06": 0.072}], "agreement": {"margin": 0.005, "all methods": {"on_each_member's_sign": {"agree": 5, "disagree": 0}, "on_each_pair's_order": {"agree": 6, "disagree": 0, "too_close_to_tell": 4}}, "LAK against r²SCAN": {"on_each_member's_sign": {"agree": 5, "disagree": 0}, "on_each_pair's_order": {"agree": 6, "disagree": 0, "too_close_to_tell": 4}, "mean_difference": 0.0022, "mean_absolute_difference_as_percent_of_the_mean_size": 3.6, "mean_absolute_difference_in_changes_between_members_as_percent_of_their_mean_size": 5.6}, "HSE06 against r²SCAN": {"on_each_member's_sign": {"agree": 5, "disagree": 0}, "on_each_pair's_order": {"agree": 6, "disagree": 0, "too_close_to_tell": 4}, "mean_difference": 0.002, "mean_absolute_difference_as_percent_of_the_mean_size": 3.3, "mean_absolute_difference_in_changes_between_members_as_percent_of_their_mean_size": 0.0}}}, {"quantity": "the mean over a film of the size of ¹¹⁵In's C_Q at a metal with a share of the trapped electrons at charge −1 (with two electrons trapped on metals), in MHz", "methods_and_checks": ["Plane-wave PAW DFT in VASP 6.6.1, with the potentials In_d, Ga_d_GW, Zn, O and H, at 450 eV, in a periodic amorphous cell of about 72 metal atoms, made self-consistent at the one k-point (¼, ¼, ¼). Each run begins with a rough one in PBEsol, which in a charged cell gives a BRMIX warning, as it starts from neutral atoms. Every run is a single point at a structure that r²SCAN relaxed in our DFT code, in a cell that a learned potential had quenched. A defect's structure is a minimum from a search about one site. It needn't be the lowest there, nor its charge the stable one. The cell has one defect for about 100 O, and a uniform background cancels any charge. Its O are matched to the perfect film's by the least movement, which also names any vacant site, and a distance from the defect is from the nearest of that site and its H. r²SCAN and LAK are meta-GGAs, and HSE06 is a screened hybrid. A quadrupole coupling, as NMR sees it, is C_Q = eQV_zz/h, where V_zz is the largest principal value in size of the electric field gradient at the nucleus, with the atoms at rest and no spin. η is that tensor's asymmetry, from 0 to 1, and near 1 the sign of C_Q means little. Q is 2.85783 for ²H, −25.58 for ¹⁷O, 772 for ¹¹⁵In, 107 for ⁷¹Ga and 122 for ⁶⁷Zn, in mb (Pyykkö, Mol. Phys. 116, 1328, 2018), the last good to 8%. The cores are frozen, so their polarisation is left out. The atoms described are any H, any hydroxyl's O, the nearest metal to any H on metal and, where electrons are trapped, the nearby metal or pair of metals whose spheres gain most s electrons in r²SCAN. Beside an H, those must also match the metals that hold the electrons in our DFT code. If that leaves no O or no metal, the most changed one is added, which is that within 4 Å whose 1s level the defect moves most, up or down. In, Ga and Zn count as bonded to O within 2.65, 2.35 and 2.5 Å, and to H within 2.45, 2.2 and 2.25, and H to O within 1.3. Against PySCF's r²SCAN with all electrons in 11 small molecules, the gradients at In, Ga and Zn were on average 10 to 12% too small with the usual potentials, and 2 to 4% with semicore ones, which free the next s and p shells. With either they were about 4% too small at O, and 3% too large at H. In four cells of amorphous InGaZnO₄, semicore potentials raised In's by 10%, Ga's by 9% and Zn's by 4%. No value here is corrected for that. In five defects' cells with the usual potentials, a cutoff of 600 eV or four k-points moved an element's in r²SCAN by under 1% on average. No larger cell was tried, and no second code has repeated a film. Against seven measured couplings of Zn, Ga and O in crystalline oxides and hydroxides, r²SCAN's median miss was 20%, which misses our bar of 15%, LAK's 20% and HSE06's 18%. r²SCAN's were 20 to 26% too small at three Ga, 43% at the one Zn, and up to 17% too large at three O. With semicore potentials, which we tried afterwards, its median miss was 18%. We found none at In or H, or in a film. Sites with no such form, which can be most of them, give no value. Two sites that lead to one form count once, and a quantity is over those that have it in all its methods. The methods share their atoms, so they can agree on a difference that is only the sample's scatter."], "members": [{"member": "In:Ga:Zn = 1:0:1, cooled at 10 K/ps", "note": "Over 20 values, with a standard error of about 27. In 19, the form is shallow in r²SCAN, and may ionise in a larger cell. In 20, the form is of a sort that in HSE06 is almost never as stable as charge +1, except in Ga-rich films with no In. In 3, the form relaxes to another structure in HSE06. In 8, the form lies over another that a wider search found at its site.", "r²SCAN": 263.0, "LAK": 273.0, "HSE06": 282.0}, {"member": "In:Ga:Zn = 5:1:6, cooled at 10 K/ps", "note": "Over 29 values, with a standard error of about 18. In 21, the form is shallow in r²SCAN, and may ionise in a larger cell. In 7, the form leaves a lasting rearrangement of the film. In 20, the form lies over another that a wider search found at its site. In 29, the form is of a sort that in HSE06 is almost never as stable as charge +1, except in Ga-rich films with no In. In 4, the form relaxes to another structure in HSE06.", "r²SCAN": 263.0, "LAK": 270.0, "HSE06": 279.0}, {"member": "In:Ga:Zn = 2:1:3, cooled at 10 K/ps", "note": "Over 27 values, with a standard error of about 20. In 9, the form leaves a lasting rearrangement of the film. In 8, the form lies over another that a wider search found at its site. In 27, the form is of a sort that in HSE06 is almost never as stable as charge +1, except in Ga-rich films with no In. In 19, the form is shallow in r²SCAN, and may ionise in a larger cell. In 5, the form relaxes to another structure in HSE06.", "r²SCAN": 314.0, "LAK": 324.0, "HSE06": 334.0}, {"member": "In:Ga:Zn = 1:1:2, cooled at 30 K/ps", "note": "Over 23 values, with a standard error of about 21. In 23, the form is of a sort that in HSE06 is almost never as stable as charge +1, except in Ga-rich films with no In. In 11, the form is shallow in r²SCAN, and may ionise in a larger cell. In 10, the form leaves a lasting rearrangement of the film. In 10, the form lies over another that a wider search found at its site.", "r²SCAN": 296.0, "LAK": 304.0, "HSE06": 314.0}], "agreement": {"margin": 38.0, "all methods": {"on_each_member's_sign": {"agree": 4, "disagree": 0}, "on_each_pair's_order": {"agree": 2, "disagree": 0, "too_close_to_tell": 4}}, "LAK against r²SCAN": {"on_each_member's_sign": {"agree": 4, "disagree": 0}, "on_each_pair's_order": {"agree": 2, "disagree": 0, "too_close_to_tell": 4}, "mean_difference": 8.75, "mean_absolute_difference_as_percent_of_the_mean_size": 3.1, "mean_absolute_difference_in_changes_between_members_as_percent_of_their_mean_size": null}, "HSE06 against r²SCAN": {"on_each_member's_sign": {"agree": 4, "disagree": 0}, "on_each_pair's_order": {"agree": 2, "disagree": 0, "too_close_to_tell": 4}, "mean_difference": 18.2, "mean_absolute_difference_as_percent_of_the_mean_size": 6.4, "mean_absolute_difference_in_changes_between_members_as_percent_of_their_mean_size": null}}}, {"quantity": "the mean over a film of the size of ¹¹⁵In's C_Q at the nearest metal to an H on metal at charge +1, in MHz", "methods_and_checks": ["Plane-wave PAW DFT in VASP 6.6.1, with the potentials In_d, Ga_d_GW, Zn, O and H, at 450 eV, in a periodic amorphous cell of about 72 metal atoms, made self-consistent at the one k-point (¼, ¼, ¼). Each run begins with a rough one in PBEsol, which in a charged cell gives a BRMIX warning, as it starts from neutral atoms. Every run is a single point at a structure that r²SCAN relaxed in our DFT code, in a cell that a learned potential had quenched. A defect's structure is a minimum from a search about one site. It needn't be the lowest there, nor its charge the stable one. The cell has one defect for about 100 O, and a uniform background cancels any charge. Its O are matched to the perfect film's by the least movement, which also names any vacant site, and a distance from the defect is from the nearest of that site and its H. r²SCAN and LAK are meta-GGAs, and HSE06 is a screened hybrid. A quadrupole coupling, as NMR sees it, is C_Q = eQV_zz/h, where V_zz is the largest principal value in size of the electric field gradient at the nucleus, with the atoms at rest and no spin. η is that tensor's asymmetry, from 0 to 1, and near 1 the sign of C_Q means little. Q is 2.85783 for ²H, −25.58 for ¹⁷O, 772 for ¹¹⁵In, 107 for ⁷¹Ga and 122 for ⁶⁷Zn, in mb (Pyykkö, Mol. Phys. 116, 1328, 2018), the last good to 8%. The cores are frozen, so their polarisation is left out. The atoms described are any H, any hydroxyl's O, the nearest metal to any H on metal and, where electrons are trapped, the nearby metal or pair of metals whose spheres gain most s electrons in r²SCAN. Beside an H, those must also match the metals that hold the electrons in our DFT code. If that leaves no O or no metal, the most changed one is added, which is that within 4 Å whose 1s level the defect moves most, up or down. In, Ga and Zn count as bonded to O within 2.65, 2.35 and 2.5 Å, and to H within 2.45, 2.2 and 2.25, and H to O within 1.3. Against PySCF's r²SCAN with all electrons in 11 small molecules, the gradients at In, Ga and Zn were on average 10 to 12% too small with the usual potentials, and 2 to 4% with semicore ones, which free the next s and p shells. With either they were about 4% too small at O, and 3% too large at H. In four cells of amorphous InGaZnO₄, semicore potentials raised In's by 10%, Ga's by 9% and Zn's by 4%. No value here is corrected for that. In five defects' cells with the usual potentials, a cutoff of 600 eV or four k-points moved an element's in r²SCAN by under 1% on average. No larger cell was tried, and no second code has repeated a film. Against seven measured couplings of Zn, Ga and O in crystalline oxides and hydroxides, r²SCAN's median miss was 20%, which misses our bar of 15%, LAK's 20% and HSE06's 18%. r²SCAN's were 20 to 26% too small at three Ga, 43% at the one Zn, and up to 17% too large at three O. With semicore potentials, which we tried afterwards, its median miss was 18%. We found none at In or H, or in a film. Sites with no such form, which can be most of them, give no value. Two sites that lead to one form count once, and a quantity is over those that have it in all its methods. The methods share their atoms, so they can agree on a difference that is only the sample's scatter."], "members": [{"member": "In:Ga:Zn = 1:0:1, cooled at 10 K/ps", "note": "Over 7 values, with a standard error of about 17. In 2, the form leaves a lasting rearrangement of the film. In 1, the form lies over another that a wider search found at its site.", "r²SCAN": 207.0, "LAK": 205.0, "HSE06": 216.0}, {"member": "In:Ga:Zn = 5:1:6, cooled at 10 K/ps", "note": "Over 7 values, with a standard error of about 39. In 1, the form lies over another that a wider search found at its site. In 2, the form leaves a lasting rearrangement of the film.", "r²SCAN": 280.0, "LAK": 277.0, "HSE06": 293.0}, {"member": "In:Ga:Zn = 2:1:3, cooled at 10 K/ps", "note": "Over 7 values, with a standard error of about 38. In 1, the form leaves a lasting rearrangement of the film.", "r²SCAN": 221.0, "LAK": 220.0, "HSE06": 232.0}], "agreement": {"margin": 55.0, "all methods": {"on_each_member's_sign": {"agree": 3, "disagree": 0}, "on_each_pair's_order": {"agree": 2, "disagree": 0, "too_close_to_tell": 1}}, "LAK against r²SCAN": {"on_each_member's_sign": {"agree": 3, "disagree": 0}, "on_each_pair's_order": {"agree": 2, "disagree": 0, "too_close_to_tell": 1}, "mean_difference": -2.0, "mean_absolute_difference_as_percent_of_the_mean_size": 0.8, "mean_absolute_difference_in_changes_between_members_as_percent_of_their_mean_size": null}, "HSE06 against r²SCAN": {"on_each_member's_sign": {"agree": 3, "disagree": 0}, "on_each_pair's_order": {"agree": 2, "disagree": 0, "too_close_to_tell": 1}, "mean_difference": 11.0, "mean_absolute_difference_as_percent_of_the_mean_size": 4.7, "mean_absolute_difference_in_changes_between_members_as_percent_of_their_mean_size": null}}}, {"quantity": "the mean over a film of the size of ¹¹⁵In's C_Q at the nearest metal to an H on metal at charge −1 (with two electrons trapped on metals), in MHz", "methods_and_checks": ["Plane-wave PAW DFT in VASP 6.6.1, with the potentials In_d, Ga_d_GW, Zn, O and H, at 450 eV, in a periodic amorphous cell of about 72 metal atoms, made self-consistent at the one k-point (¼, ¼, ¼). Each run begins with a rough one in PBEsol, which in a charged cell gives a BRMIX warning, as it starts from neutral atoms. Every run is a single point at a structure that r²SCAN relaxed in our DFT code, in a cell that a learned potential had quenched. A defect's structure is a minimum from a search about one site. It needn't be the lowest there, nor its charge the stable one. The cell has one defect for about 100 O, and a uniform background cancels any charge. Its O are matched to the perfect film's by the least movement, which also names any vacant site, and a distance from the defect is from the nearest of that site and its H. r²SCAN and LAK are meta-GGAs, and HSE06 is a screened hybrid. A quadrupole coupling, as NMR sees it, is C_Q = eQV_zz/h, where V_zz is the largest principal value in size of the electric field gradient at the nucleus, with the atoms at rest and no spin. η is that tensor's asymmetry, from 0 to 1, and near 1 the sign of C_Q means little. Q is 2.85783 for ²H, −25.58 for ¹⁷O, 772 for ¹¹⁵In, 107 for ⁷¹Ga and 122 for ⁶⁷Zn, in mb (Pyykkö, Mol. Phys. 116, 1328, 2018), the last good to 8%. The cores are frozen, so their polarisation is left out. The atoms described are any H, any hydroxyl's O, the nearest metal to any H on metal and, where electrons are trapped, the nearby metal or pair of metals whose spheres gain most s electrons in r²SCAN. Beside an H, those must also match the metals that hold the electrons in our DFT code. If that leaves no O or no metal, the most changed one is added, which is that within 4 Å whose 1s level the defect moves most, up or down. In, Ga and Zn count as bonded to O within 2.65, 2.35 and 2.5 Å, and to H within 2.45, 2.2 and 2.25, and H to O within 1.3. Against PySCF's r²SCAN with all electrons in 11 small molecules, the gradients at In, Ga and Zn were on average 10 to 12% too small with the usual potentials, and 2 to 4% with semicore ones, which free the next s and p shells. With either they were about 4% too small at O, and 3% too large at H. In four cells of amorphous InGaZnO₄, semicore potentials raised In's by 10%, Ga's by 9% and Zn's by 4%. No value here is corrected for that. In five defects' cells with the usual potentials, a cutoff of 600 eV or four k-points moved an element's in r²SCAN by under 1% on average. No larger cell was tried, and no second code has repeated a film. Against seven measured couplings of Zn, Ga and O in crystalline oxides and hydroxides, r²SCAN's median miss was 20%, which misses our bar of 15%, LAK's 20% and HSE06's 18%. r²SCAN's were 20 to 26% too small at three Ga, 43% at the one Zn, and up to 17% too large at three O. With semicore potentials, which we tried afterwards, its median miss was 18%. We found none at In or H, or in a film. Sites with no such form, which can be most of them, give no value. Two sites that lead to one form count once, and a quantity is over those that have it in all its methods. The methods share their atoms, so they can agree on a difference that is only the sample's scatter."], "members": [{"member": "In:Ga:Zn = 1:0:1, cooled at 10 K/ps", "note": "Over 5 values, with a standard error of about 65. In 5, the form is shallow in r²SCAN, and may ionise in a larger cell. In 5, the form is of a sort that in HSE06 is almost never as stable as charge +1, except in Ga-rich films with no In. In 1, the form relaxes to another structure in HSE06. In 2, the form lies over another that a wider search found at its site.", "r²SCAN": 253.0, "LAK": 251.0, "HSE06": 263.0}, {"member": "In:Ga:Zn = 5:1:6, cooled at 10 K/ps", "note": "Over 8 values, with a standard error of about 29. In 8, the form is shallow in r²SCAN, and may ionise in a larger cell. In 1, the form leaves a lasting rearrangement of the film. In 6, the form lies over another that a wider search found at its site. In 8, the form is of a sort that in HSE06 is almost never as stable as charge +1, except in Ga-rich films with no In.", "r²SCAN": 250.0, "LAK": 248.0, "HSE06": 261.0}, {"member": "In:Ga:Zn = 2:1:3, cooled at 10 K/ps", "note": "Over 8 values, with a standard error of about 29. In 6, the form is shallow in r²SCAN, and may ionise in a larger cell. In 8, the form is of a sort that in HSE06 is almost never as stable as charge +1, except in Ga-rich films with no In. In 1, the form relaxes to another structure in HSE06. In 2, the form leaves a lasting rearrangement of the film. In 4, the form lies over another that a wider search found at its site.", "r²SCAN": 243.0, "LAK": 243.0, "HSE06": 255.0}], "agreement": {"margin": 92.0, "all methods": {"on_each_member's_sign": {"agree": 3, "disagree": 0}, "on_each_pair's_order": {"agree": 0, "disagree": 0, "too_close_to_tell": 3}}, "LAK against r²SCAN": {"on_each_member's_sign": {"agree": 3, "disagree": 0}, "on_each_pair's_order": {"agree": 0, "disagree": 0, "too_close_to_tell": 3}, "mean_difference": -1.33, "mean_absolute_difference_as_percent_of_the_mean_size": 0.5, "mean_absolute_difference_in_changes_between_members_as_percent_of_their_mean_size": null}, "HSE06 against r²SCAN": {"on_each_member's_sign": {"agree": 3, "disagree": 0}, "on_each_pair's_order": {"agree": 0, "disagree": 0, "too_close_to_tell": 3}, "mean_difference": 11.0, "mean_absolute_difference_as_percent_of_the_mean_size": 4.4, "mean_absolute_difference_in_changes_between_members_as_percent_of_their_mean_size": null}}}, {"quantity": "the mean over a film of the size of ¹⁷O's C_Q at the most changed O within 4 Å at charge +1, in MHz", "methods_and_checks": ["Plane-wave PAW DFT in VASP 6.6.1, with the potentials In_d, Ga_d_GW, Zn, O and H, at 450 eV, in a periodic amorphous cell of about 72 metal atoms, made self-consistent at the one k-point (¼, ¼, ¼). Each run begins with a rough one in PBEsol, which in a charged cell gives a BRMIX warning, as it starts from neutral atoms. Every run is a single point at a structure that r²SCAN relaxed in our DFT code, in a cell that a learned potential had quenched. A defect's structure is a minimum from a search about one site. It needn't be the lowest there, nor its charge the stable one. The cell has one defect for about 100 O, and a uniform background cancels any charge. Its O are matched to the perfect film's by the least movement, which also names any vacant site, and a distance from the defect is from the nearest of that site and its H. r²SCAN and LAK are meta-GGAs, and HSE06 is a screened hybrid. A quadrupole coupling, as NMR sees it, is C_Q = eQV_zz/h, where V_zz is the largest principal value in size of the electric field gradient at the nucleus, with the atoms at rest and no spin. η is that tensor's asymmetry, from 0 to 1, and near 1 the sign of C_Q means little. Q is 2.85783 for ²H, −25.58 for ¹⁷O, 772 for ¹¹⁵In, 107 for ⁷¹Ga and 122 for ⁶⁷Zn, in mb (Pyykkö, Mol. Phys. 116, 1328, 2018), the last good to 8%. The cores are frozen, so their polarisation is left out. The atoms described are any H, any hydroxyl's O, the nearest metal to any H on metal and, where electrons are trapped, the nearby metal or pair of metals whose spheres gain most s electrons in r²SCAN. Beside an H, those must also match the metals that hold the electrons in our DFT code. If that leaves no O or no metal, the most changed one is added, which is that within 4 Å whose 1s level the defect moves most, up or down. In, Ga and Zn count as bonded to O within 2.65, 2.35 and 2.5 Å, and to H within 2.45, 2.2 and 2.25, and H to O within 1.3. Against PySCF's r²SCAN with all electrons in 11 small molecules, the gradients at In, Ga and Zn were on average 10 to 12% too small with the usual potentials, and 2 to 4% with semicore ones, which free the next s and p shells. With either they were about 4% too small at O, and 3% too large at H. In four cells of amorphous InGaZnO₄, semicore potentials raised In's by 10%, Ga's by 9% and Zn's by 4%. No value here is corrected for that. In five defects' cells with the usual potentials, a cutoff of 600 eV or four k-points moved an element's in r²SCAN by under 1% on average. No larger cell was tried, and no second code has repeated a film. Against seven measured couplings of Zn, Ga and O in crystalline oxides and hydroxides, r²SCAN's median miss was 20%, which misses our bar of 15%, LAK's 20% and HSE06's 18%. r²SCAN's were 20 to 26% too small at three Ga, 43% at the one Zn, and up to 17% too large at three O. With semicore potentials, which we tried afterwards, its median miss was 18%. We found none at In or H, or in a film. Sites with no such form, which can be most of them, give no value. Two sites that lead to one form count once, and a quantity is over those that have it in all its methods. The methods share their atoms, so they can agree on a difference that is only the sample's scatter."], "members": [{"member": "In:Ga:Zn = 1:0:1, cooled at 10 K/ps", "note": "Over 21 values, with a standard error of about 0.22. In 5, the form leaves a lasting rearrangement of the film. In 1, the form lies over another that a wider search found at its site. In 1, the form relaxes to another structure in HSE06.", "r²SCAN": 2.93, "LAK": 2.78, "HSE06": 3.07}, {"member": "In:Ga:Zn = 5:1:6, cooled at 10 K/ps", "note": "Over 21 values, with a standard error of about 0.29. In 4, the form leaves a lasting rearrangement of the film. In 1, the form lies over another that a wider search found at its site.", "r²SCAN": 3.35, "LAK": 3.13, "HSE06": 3.51}, {"member": "In:Ga:Zn = 2:1:3, cooled at 10 K/ps", "note": "Over 21 values, with a standard error of about 0.29. In 2, the form leaves a lasting rearrangement of the film.", "r²SCAN": 2.79, "LAK": 2.62, "HSE06": 2.93}, {"member": "In:Ga:Zn = 1:1:2, cooled at 30 K/ps", "note": "Over 24 values, with a standard error of about 0.27. In 4, the form lies over another that a wider search found at its site. In 5, the form leaves a lasting rearrangement of the film.", "r²SCAN": 3.62, "LAK": 3.43, "HSE06": 3.75}, {"member": "In:Ga:Zn = 0:1:1, cooled at 10 K/ps", "note": "Over 24 values, with a standard error of about 0.30. In 3, the form leaves a lasting rearrangement of the film.", "r²SCAN": 4.47, "LAK": 4.2, "HSE06": 4.63}], "agreement": {"margin": 0.42, "all methods": {"on_each_member's_sign": {"agree": 5, "disagree": 0}, "on_each_pair's_order": {"agree": 7, "disagree": 0, "too_close_to_tell": 3}}, "LAK against r²SCAN": {"on_each_member's_sign": {"agree": 5, "disagree": 0}, "on_each_pair's_order": {"agree": 7, "disagree": 0, "too_close_to_tell": 3}, "mean_difference": -0.2, "mean_absolute_difference_as_percent_of_the_mean_size": 5.8, "mean_absolute_difference_in_changes_between_members_as_percent_of_their_mean_size": 7.2}, "HSE06 against r²SCAN": {"on_each_member's_sign": {"agree": 5, "disagree": 0}, "on_each_pair's_order": {"agree": 7, "disagree": 0, "too_close_to_tell": 3}, "mean_difference": 0.146, "mean_absolute_difference_as_percent_of_the_mean_size": 4.3, "mean_absolute_difference_in_changes_between_members_as_percent_of_their_mean_size": 2.0}}}, {"quantity": "the mean over a film of the size of ¹⁷O's C_Q at the most changed O within 4 Å at charge −1 (with two electrons trapped on metals), in MHz", "methods_and_checks": ["Plane-wave PAW DFT in VASP 6.6.1, with the potentials In_d, Ga_d_GW, Zn, O and H, at 450 eV, in a periodic amorphous cell of about 72 metal atoms, made self-consistent at the one k-point (¼, ¼, ¼). Each run begins with a rough one in PBEsol, which in a charged cell gives a BRMIX warning, as it starts from neutral atoms. Every run is a single point at a structure that r²SCAN relaxed in our DFT code, in a cell that a learned potential had quenched. A defect's structure is a minimum from a search about one site. It needn't be the lowest there, nor its charge the stable one. The cell has one defect for about 100 O, and a uniform background cancels any charge. Its O are matched to the perfect film's by the least movement, which also names any vacant site, and a distance from the defect is from the nearest of that site and its H. r²SCAN and LAK are meta-GGAs, and HSE06 is a screened hybrid. A quadrupole coupling, as NMR sees it, is C_Q = eQV_zz/h, where V_zz is the largest principal value in size of the electric field gradient at the nucleus, with the atoms at rest and no spin. η is that tensor's asymmetry, from 0 to 1, and near 1 the sign of C_Q means little. Q is 2.85783 for ²H, −25.58 for ¹⁷O, 772 for ¹¹⁵In, 107 for ⁷¹Ga and 122 for ⁶⁷Zn, in mb (Pyykkö, Mol. Phys. 116, 1328, 2018), the last good to 8%. The cores are frozen, so their polarisation is left out. The atoms described are any H, any hydroxyl's O, the nearest metal to any H on metal and, where electrons are trapped, the nearby metal or pair of metals whose spheres gain most s electrons in r²SCAN. Beside an H, those must also match the metals that hold the electrons in our DFT code. If that leaves no O or no metal, the most changed one is added, which is that within 4 Å whose 1s level the defect moves most, up or down. In, Ga and Zn count as bonded to O within 2.65, 2.35 and 2.5 Å, and to H within 2.45, 2.2 and 2.25, and H to O within 1.3. Against PySCF's r²SCAN with all electrons in 11 small molecules, the gradients at In, Ga and Zn were on average 10 to 12% too small with the usual potentials, and 2 to 4% with semicore ones, which free the next s and p shells. With either they were about 4% too small at O, and 3% too large at H. In four cells of amorphous InGaZnO₄, semicore potentials raised In's by 10%, Ga's by 9% and Zn's by 4%. No value here is corrected for that. In five defects' cells with the usual potentials, a cutoff of 600 eV or four k-points moved an element's in r²SCAN by under 1% on average. No larger cell was tried, and no second code has repeated a film. Against seven measured couplings of Zn, Ga and O in crystalline oxides and hydroxides, r²SCAN's median miss was 20%, which misses our bar of 15%, LAK's 20% and HSE06's 18%. r²SCAN's were 20 to 26% too small at three Ga, 43% at the one Zn, and up to 17% too large at three O. With semicore potentials, which we tried afterwards, its median miss was 18%. We found none at In or H, or in a film. Sites with no such form, which can be most of them, give no value. Two sites that lead to one form count once, and a quantity is over those that have it in all its methods. The methods share their atoms, so they can agree on a difference that is only the sample's scatter."], "members": [{"member": "In:Ga:Zn = 1:0:1, cooled at 10 K/ps", "note": "Over 18 values, with a standard error of about 0.18. In 17, the form is shallow in r²SCAN, and may ionise in a larger cell. In 18, the form is of a sort that in HSE06 is almost never as stable as charge +1, except in Ga-rich films with no In. In 2, the form relaxes to another structure in HSE06. In 8, the form lies over another that a wider search found at its site.", "r²SCAN": 3.02, "LAK": 2.86, "HSE06": 3.17}, {"member": "In:Ga:Zn = 5:1:6, cooled at 10 K/ps", "note": "Over 28 values, with a standard error of about 0.24. In 23, the form is shallow in r²SCAN, and may ionise in a larger cell. In 28, the form is of a sort that in HSE06 is almost never as stable as charge +1, except in Ga-rich films with no In. In 4, the form leaves a lasting rearrangement of the film. In 18, the form lies over another that a wider search found at its site. In 3, the form relaxes to another structure in HSE06.", "r²SCAN": 3.17, "LAK": 3.01, "HSE06": 3.3}, {"member": "In:Ga:Zn = 2:1:3, cooled at 10 K/ps", "note": "Over 25 values, with a standard error of about 0.25. In 7, the form leaves a lasting rearrangement of the film. In 11, the form lies over another that a wider search found at its site. In 25, the form is of a sort that in HSE06 is almost never as stable as charge +1, except in Ga-rich films with no In. In 19, the form is shallow in r²SCAN, and may ionise in a larger cell. In 3, the form relaxes to another structure in HSE06.", "r²SCAN": 3.39, "LAK": 3.17, "HSE06": 3.54}, {"member": "In:Ga:Zn = 1:1:2, cooled at 30 K/ps", "note": "Over 29 values, with a standard error of about 0.23. In 15, the form is shallow in r²SCAN, and may ionise in a larger cell. In 10, the form leaves a lasting rearrangement of the film. In 13, the form lies over another that a wider search found at its site. In 29, the form is of a sort that in HSE06 is almost never as stable as charge +1, except in Ga-rich films with no In.", "r²SCAN": 3.54, "LAK": 3.32, "HSE06": 3.69}, {"member": "In:Ga:Zn = 0:1:1, cooled at 10 K/ps", "note": "Over 27 values, with a standard error of about 0.25. In 27, the form is of a sort that in HSE06 is almost never as stable as charge +1, except in Ga-rich films with no In. In 8, the form lies over another that a wider search found at its site. In 3, the form is shallow in r²SCAN, and may ionise in a larger cell. In 3, the form leaves a lasting rearrangement of the film. In 1, the form relaxes to another structure in HSE06.", "r²SCAN": 4.54, "LAK": 4.27, "HSE06": 4.7}], "agreement": {"margin": 0.35, "all methods": {"on_each_member's_sign": {"agree": 5, "disagree": 0}, "on_each_pair's_order": {"agree": 5, "disagree": 0, "too_close_to_tell": 5}}, "LAK against r²SCAN": {"on_each_member's_sign": {"agree": 5, "disagree": 0}, "on_each_pair's_order": {"agree": 5, "disagree": 0, "too_close_to_tell": 5}, "mean_difference": -0.206, "mean_absolute_difference_as_percent_of_the_mean_size": 5.8, "mean_absolute_difference_in_changes_between_members_as_percent_of_their_mean_size": 8.2}, "HSE06 against r²SCAN": {"on_each_member's_sign": {"agree": 5, "disagree": 0}, "on_each_pair's_order": {"agree": 7, "disagree": 0, "too_close_to_tell": 3}, "mean_difference": 0.148, "mean_absolute_difference_as_percent_of_the_mean_size": 4.2, "mean_absolute_difference_in_changes_between_members_as_percent_of_their_mean_size": 1.8}}}, {"quantity": "the mean over a film of the size of ⁶⁷Zn's C_Q at a metal with a share of the trapped electrons at charge −1 (with two electrons trapped on metals), in MHz", "methods_and_checks": ["Plane-wave PAW DFT in VASP 6.6.1, with the potentials In_d, Ga_d_GW, Zn, O and H, at 450 eV, in a periodic amorphous cell of about 72 metal atoms, made self-consistent at the one k-point (¼, ¼, ¼). Each run begins with a rough one in PBEsol, which in a charged cell gives a BRMIX warning, as it starts from neutral atoms. Every run is a single point at a structure that r²SCAN relaxed in our DFT code, in a cell that a learned potential had quenched. A defect's structure is a minimum from a search about one site. It needn't be the lowest there, nor its charge the stable one. The cell has one defect for about 100 O, and a uniform background cancels any charge. Its O are matched to the perfect film's by the least movement, which also names any vacant site, and a distance from the defect is from the nearest of that site and its H. r²SCAN and LAK are meta-GGAs, and HSE06 is a screened hybrid. A quadrupole coupling, as NMR sees it, is C_Q = eQV_zz/h, where V_zz is the largest principal value in size of the electric field gradient at the nucleus, with the atoms at rest and no spin. η is that tensor's asymmetry, from 0 to 1, and near 1 the sign of C_Q means little. Q is 2.85783 for ²H, −25.58 for ¹⁷O, 772 for ¹¹⁵In, 107 for ⁷¹Ga and 122 for ⁶⁷Zn, in mb (Pyykkö, Mol. Phys. 116, 1328, 2018), the last good to 8%. The cores are frozen, so their polarisation is left out. The atoms described are any H, any hydroxyl's O, the nearest metal to any H on metal and, where electrons are trapped, the nearby metal or pair of metals whose spheres gain most s electrons in r²SCAN. Beside an H, those must also match the metals that hold the electrons in our DFT code. If that leaves no O or no metal, the most changed one is added, which is that within 4 Å whose 1s level the defect moves most, up or down. In, Ga and Zn count as bonded to O within 2.65, 2.35 and 2.5 Å, and to H within 2.45, 2.2 and 2.25, and H to O within 1.3. Against PySCF's r²SCAN with all electrons in 11 small molecules, the gradients at In, Ga and Zn were on average 10 to 12% too small with the usual potentials, and 2 to 4% with semicore ones, which free the next s and p shells. With either they were about 4% too small at O, and 3% too large at H. In four cells of amorphous InGaZnO₄, semicore potentials raised In's by 10%, Ga's by 9% and Zn's by 4%. No value here is corrected for that. In five defects' cells with the usual potentials, a cutoff of 600 eV or four k-points moved an element's in r²SCAN by under 1% on average. No larger cell was tried, and no second code has repeated a film. Against seven measured couplings of Zn, Ga and O in crystalline oxides and hydroxides, r²SCAN's median miss was 20%, which misses our bar of 15%, LAK's 20% and HSE06's 18%. r²SCAN's were 20 to 26% too small at three Ga, 43% at the one Zn, and up to 17% too large at three O. With semicore potentials, which we tried afterwards, its median miss was 18%. We found none at In or H, or in a film. Sites with no such form, which can be most of them, give no value. Two sites that lead to one form count once, and a quantity is over those that have it in all its methods. The methods share their atoms, so they can agree on a difference that is only the sample's scatter."], "members": [{"member": "In:Ga:Zn = 1:0:1, cooled at 10 K/ps", "note": "Over 7 values, with a standard error of about 4.1. In 6, the form is shallow in r²SCAN, and may ionise in a larger cell. In 7, the form is of a sort that in HSE06 is almost never as stable as charge +1, except in Ga-rich films with no In. In 3, the form lies over another that a wider search found at its site.", "r²SCAN": 20.4, "LAK": 21.0, "HSE06": 21.1}, {"member": "In:Ga:Zn = 5:1:6, cooled at 10 K/ps", "note": "Over 11 values, with a standard error of about 2.7. In 10, the form is shallow in r²SCAN, and may ionise in a larger cell. In 11, the form is of a sort that in HSE06 is almost never as stable as charge +1, except in Ga-rich films with no In. In 7, the form lies over another that a wider search found at its site.", "r²SCAN": 18.0, "LAK": 18.6, "HSE06": 18.7}, {"member": "In:Ga:Zn = 2:1:3, cooled at 10 K/ps", "note": "Over 9 values, with a standard error of about 3.0. In 8, the form is shallow in r²SCAN, and may ionise in a larger cell. In 6, the form lies over another that a wider search found at its site. In 9, the form is of a sort that in HSE06 is almost never as stable as charge +1, except in Ga-rich films with no In. In 1, the form relaxes to another structure in HSE06. In 2, the form leaves a lasting rearrangement of the film.", "r²SCAN": 21.7, "LAK": 22.5, "HSE06": 22.8}, {"member": "In:Ga:Zn = 1:1:2, cooled at 30 K/ps", "note": "Over 14 values, with a standard error of about 2.4. In 9, the form is shallow in r²SCAN, and may ionise in a larger cell. In 8, the form lies over another that a wider search found at its site. In 14, the form is of a sort that in HSE06 is almost never as stable as charge +1, except in Ga-rich films with no In. In 6, the form leaves a lasting rearrangement of the film.", "r²SCAN": 22.8, "LAK": 23.5, "HSE06": 23.6}, {"member": "In:Ga:Zn = 0:1:1, cooled at 10 K/ps", "note": "Over 23 values, with a standard error of about 2.2. In 23, the form is of a sort that in HSE06 is almost never as stable as charge +1, except in Ga-rich films with no In. In 9, the form lies over another that a wider search found at its site. In 6, the form is shallow in r²SCAN, and may ionise in a larger cell. In 2, the form leaves a lasting rearrangement of the film. In 2, the form relaxes to another structure in HSE06.", "r²SCAN": 28.1, "LAK": 28.7, "HSE06": 29.3}], "agreement": {"margin": 5.8, "all methods": {"on_each_member's_sign": {"agree": 5, "disagree": 0}, "on_each_pair's_order": {"agree": 3, "disagree": 0, "too_close_to_tell": 7}}, "LAK against r²SCAN": {"on_each_member's_sign": {"agree": 5, "disagree": 0}, "on_each_pair's_order": {"agree": 3, "disagree": 0, "too_close_to_tell": 7}, "mean_difference": 0.66, "mean_absolute_difference_as_percent_of_the_mean_size": 3.0, "mean_absolute_difference_in_changes_between_members_as_percent_of_their_mean_size": null}, "HSE06 against r²SCAN": {"on_each_member's_sign": {"agree": 5, "disagree": 0}, "on_each_pair's_order": {"agree": 3, "disagree": 0, "too_close_to_tell": 7}, "mean_difference": 0.9, "mean_absolute_difference_as_percent_of_the_mean_size": 4.1, "mean_absolute_difference_in_changes_between_members_as_percent_of_their_mean_size": null}}}, {"quantity": "the mean over a film of the size of ⁶⁷Zn's C_Q at the nearest metal to an H on metal at charge +1, in MHz", "methods_and_checks": ["Plane-wave PAW DFT in VASP 6.6.1, with the potentials In_d, Ga_d_GW, Zn, O and H, at 450 eV, in a periodic amorphous cell of about 72 metal atoms, made self-consistent at the one k-point (¼, ¼, ¼). Each run begins with a rough one in PBEsol, which in a charged cell gives a BRMIX warning, as it starts from neutral atoms. Every run is a single point at a structure that r²SCAN relaxed in our DFT code, in a cell that a learned potential had quenched. A defect's structure is a minimum from a search about one site. It needn't be the lowest there, nor its charge the stable one. The cell has one defect for about 100 O, and a uniform background cancels any charge. Its O are matched to the perfect film's by the least movement, which also names any vacant site, and a distance from the defect is from the nearest of that site and its H. r²SCAN and LAK are meta-GGAs, and HSE06 is a screened hybrid. A quadrupole coupling, as NMR sees it, is C_Q = eQV_zz/h, where V_zz is the largest principal value in size of the electric field gradient at the nucleus, with the atoms at rest and no spin. η is that tensor's asymmetry, from 0 to 1, and near 1 the sign of C_Q means little. Q is 2.85783 for ²H, −25.58 for ¹⁷O, 772 for ¹¹⁵In, 107 for ⁷¹Ga and 122 for ⁶⁷Zn, in mb (Pyykkö, Mol. Phys. 116, 1328, 2018), the last good to 8%. The cores are frozen, so their polarisation is left out. The atoms described are any H, any hydroxyl's O, the nearest metal to any H on metal and, where electrons are trapped, the nearby metal or pair of metals whose spheres gain most s electrons in r²SCAN. Beside an H, those must also match the metals that hold the electrons in our DFT code. If that leaves no O or no metal, the most changed one is added, which is that within 4 Å whose 1s level the defect moves most, up or down. In, Ga and Zn count as bonded to O within 2.65, 2.35 and 2.5 Å, and to H within 2.45, 2.2 and 2.25, and H to O within 1.3. Against PySCF's r²SCAN with all electrons in 11 small molecules, the gradients at In, Ga and Zn were on average 10 to 12% too small with the usual potentials, and 2 to 4% with semicore ones, which free the next s and p shells. With either they were about 4% too small at O, and 3% too large at H. In four cells of amorphous InGaZnO₄, semicore potentials raised In's by 10%, Ga's by 9% and Zn's by 4%. No value here is corrected for that. In five defects' cells with the usual potentials, a cutoff of 600 eV or four k-points moved an element's in r²SCAN by under 1% on average. No larger cell was tried, and no second code has repeated a film. Against seven measured couplings of Zn, Ga and O in crystalline oxides and hydroxides, r²SCAN's median miss was 20%, which misses our bar of 15%, LAK's 20% and HSE06's 18%. r²SCAN's were 20 to 26% too small at three Ga, 43% at the one Zn, and up to 17% too large at three O. With semicore potentials, which we tried afterwards, its median miss was 18%. We found none at In or H, or in a film. Sites with no such form, which can be most of them, give no value. Two sites that lead to one form count once, and a quantity is over those that have it in all its methods. The methods share their atoms, so they can agree on a difference that is only the sample's scatter."], "members": [{"member": "In:Ga:Zn = 1:0:1, cooled at 10 K/ps", "note": "Over 14 values, with a standard error of about 1.9. In 3, the form leaves a lasting rearrangement of the film. In 1, the form relaxes to another structure in HSE06.", "r²SCAN": 19.8, "LAK": 20.0, "HSE06": 20.5}, {"member": "In:Ga:Zn = 5:1:6, cooled at 10 K/ps", "note": "Over 8 values, with a standard error of about 1.8. In 2, the form leaves a lasting rearrangement of the film.", "r²SCAN": 16.8, "LAK": 17.0, "HSE06": 17.3}, {"member": "In:Ga:Zn = 2:1:3, cooled at 10 K/ps", "note": "Over 10 values, with a standard error of about 2.2. In 1, the form leaves a lasting rearrangement of the film.", "r²SCAN": 19.4, "LAK": 19.7, "HSE06": 20.1}, {"member": "In:Ga:Zn = 1:1:2, cooled at 30 K/ps", "note": "Over 12 values, with a standard error of about 2.1. In 3, the form lies over another that a wider search found at its site. In 1, the form leaves a lasting rearrangement of the film.", "r²SCAN": 23.0, "LAK": 23.3, "HSE06": 23.9}, {"member": "In:Ga:Zn = 0:1:1, cooled at 10 K/ps", "note": "Over 10 values, with a standard error of about 3.6. In 3, the form leaves a lasting rearrangement of the film.", "r²SCAN": 21.8, "LAK": 22.2, "HSE06": 22.6}], "agreement": {"margin": 5.1, "all methods": {"on_each_member's_sign": {"agree": 5, "disagree": 0}, "on_each_pair's_order": {"agree": 1, "disagree": 0, "too_close_to_tell": 9}}, "LAK against r²SCAN": {"on_each_member's_sign": {"agree": 5, "disagree": 0}, "on_each_pair's_order": {"agree": 1, "disagree": 0, "too_close_to_tell": 9}, "mean_difference": 0.28, "mean_absolute_difference_as_percent_of_the_mean_size": 1.4, "mean_absolute_difference_in_changes_between_members_as_percent_of_their_mean_size": null}, "HSE06 against r²SCAN": {"on_each_member's_sign": {"agree": 5, "disagree": 0}, "on_each_pair's_order": {"agree": 1, "disagree": 0, "too_close_to_tell": 9}, "mean_difference": 0.72, "mean_absolute_difference_as_percent_of_the_mean_size": 3.6, "mean_absolute_difference_in_changes_between_members_as_percent_of_their_mean_size": null}}}, {"quantity": "the mean over a film of the size of ⁶⁷Zn's C_Q at the nearest metal to an H on metal at charge −1 (with two electrons trapped on metals), in MHz", "methods_and_checks": ["Plane-wave PAW DFT in VASP 6.6.1, with the potentials In_d, Ga_d_GW, Zn, O and H, at 450 eV, in a periodic amorphous cell of about 72 metal atoms, made self-consistent at the one k-point (¼, ¼, ¼). Each run begins with a rough one in PBEsol, which in a charged cell gives a BRMIX warning, as it starts from neutral atoms. Every run is a single point at a structure that r²SCAN relaxed in our DFT code, in a cell that a learned potential had quenched. A defect's structure is a minimum from a search about one site. It needn't be the lowest there, nor its charge the stable one. The cell has one defect for about 100 O, and a uniform background cancels any charge. Its O are matched to the perfect film's by the least movement, which also names any vacant site, and a distance from the defect is from the nearest of that site and its H. r²SCAN and LAK are meta-GGAs, and HSE06 is a screened hybrid. A quadrupole coupling, as NMR sees it, is C_Q = eQV_zz/h, where V_zz is the largest principal value in size of the electric field gradient at the nucleus, with the atoms at rest and no spin. η is that tensor's asymmetry, from 0 to 1, and near 1 the sign of C_Q means little. Q is 2.85783 for ²H, −25.58 for ¹⁷O, 772 for ¹¹⁵In, 107 for ⁷¹Ga and 122 for ⁶⁷Zn, in mb (Pyykkö, Mol. Phys. 116, 1328, 2018), the last good to 8%. The cores are frozen, so their polarisation is left out. The atoms described are any H, any hydroxyl's O, the nearest metal to any H on metal and, where electrons are trapped, the nearby metal or pair of metals whose spheres gain most s electrons in r²SCAN. Beside an H, those must also match the metals that hold the electrons in our DFT code. If that leaves no O or no metal, the most changed one is added, which is that within 4 Å whose 1s level the defect moves most, up or down. In, Ga and Zn count as bonded to O within 2.65, 2.35 and 2.5 Å, and to H within 2.45, 2.2 and 2.25, and H to O within 1.3. Against PySCF's r²SCAN with all electrons in 11 small molecules, the gradients at In, Ga and Zn were on average 10 to 12% too small with the usual potentials, and 2 to 4% with semicore ones, which free the next s and p shells. With either they were about 4% too small at O, and 3% too large at H. In four cells of amorphous InGaZnO₄, semicore potentials raised In's by 10%, Ga's by 9% and Zn's by 4%. No value here is corrected for that. In five defects' cells with the usual potentials, a cutoff of 600 eV or four k-points moved an element's in r²SCAN by under 1% on average. No larger cell was tried, and no second code has repeated a film. Against seven measured couplings of Zn, Ga and O in crystalline oxides and hydroxides, r²SCAN's median miss was 20%, which misses our bar of 15%, LAK's 20% and HSE06's 18%. r²SCAN's were 20 to 26% too small at three Ga, 43% at the one Zn, and up to 17% too large at three O. With semicore potentials, which we tried afterwards, its median miss was 18%. We found none at In or H, or in a film. Sites with no such form, which can be most of them, give no value. Two sites that lead to one form count once, and a quantity is over those that have it in all its methods. The methods share their atoms, so they can agree on a difference that is only the sample's scatter."], "members": [{"member": "In:Ga:Zn = 1:0:1, cooled at 10 K/ps", "note": "Over 12 values, with a standard error of about 3.9. In 11, the form is shallow in r²SCAN, and may ionise in a larger cell. In 5, the form lies over another that a wider search found at its site. In 12, the form is of a sort that in HSE06 is almost never as stable as charge +1, except in Ga-rich films with no In. In 1, the form relaxes to another structure in HSE06.", "r²SCAN": 22.5, "LAK": 22.9, "HSE06": 23.1}, {"member": "In:Ga:Zn = 5:1:6, cooled at 10 K/ps", "note": "Over 13 values, with a standard error of about 1.7. In 9, the form is shallow in r²SCAN, and may ionise in a larger cell. In 13, the form is of a sort that in HSE06 is almost never as stable as charge +1, except in Ga-rich films with no In. In 2, the form leaves a lasting rearrangement of the film. In 8, the form lies over another that a wider search found at its site. In 2, the form relaxes to another structure in HSE06.", "r²SCAN": 18.6, "LAK": 18.8, "HSE06": 19.2}, {"member": "In:Ga:Zn = 2:1:3, cooled at 10 K/ps", "note": "Over 12 values, with a standard error of about 2.3. In 3, the form leaves a lasting rearrangement of the film. In 5, the form lies over another that a wider search found at its site. In 12, the form is of a sort that in HSE06 is almost never as stable as charge +1, except in Ga-rich films with no In. In 9, the form is shallow in r²SCAN, and may ionise in a larger cell. In 1, the form relaxes to another structure in HSE06.", "r²SCAN": 23.3, "LAK": 23.8, "HSE06": 24.1}, {"member": "In:Ga:Zn = 1:1:2, cooled at 30 K/ps", "note": "Over 18 values, with a standard error of about 1.3. In 18, the form is of a sort that in HSE06 is almost never as stable as charge +1, except in Ga-rich films with no In. In 8, the form is shallow in r²SCAN, and may ionise in a larger cell. In 6, the form leaves a lasting rearrangement of the film. In 6, the form lies over another that a wider search found at its site.", "r²SCAN": 20.5, "LAK": 20.9, "HSE06": 21.3}, {"member": "In:Ga:Zn = 0:1:1, cooled at 10 K/ps", "note": "Over 11 values, with a standard error of about 2.1. In 11, the form is of a sort that in HSE06 is almost never as stable as charge +1, except in Ga-rich films with no In. In 4, the form lies over another that a wider search found at its site. In 1, the form leaves a lasting rearrangement of the film. In 1, the form is shallow in r²SCAN, and may ionise in a larger cell. In 1, the form relaxes to another structure in HSE06.", "r²SCAN": 26.5, "LAK": 27.0, "HSE06": 27.3}], "agreement": {"margin": 5.5, "all methods": {"on_each_member's_sign": {"agree": 5, "disagree": 0}, "on_each_pair's_order": {"agree": 2, "disagree": 0, "too_close_to_tell": 8}}, "LAK against r²SCAN": {"on_each_member's_sign": {"agree": 5, "disagree": 0}, "on_each_pair's_order": {"agree": 2, "disagree": 0, "too_close_to_tell": 8}, "mean_difference": 0.4, "mean_absolute_difference_as_percent_of_the_mean_size": 1.8, "mean_absolute_difference_in_changes_between_members_as_percent_of_their_mean_size": null}, "HSE06 against r²SCAN": {"on_each_member's_sign": {"agree": 5, "disagree": 0}, "on_each_pair's_order": {"agree": 2, "disagree": 0, "too_close_to_tell": 8}, "mean_difference": 0.72, "mean_absolute_difference_as_percent_of_the_mean_size": 3.2, "mean_absolute_difference_in_changes_between_members_as_percent_of_their_mean_size": null}}}, {"quantity": "the mean over a film of the size of ⁷¹Ga's C_Q at a metal with a share of the trapped electrons at charge −1 (with two electrons trapped on metals), in MHz", "methods_and_checks": ["Plane-wave PAW DFT in VASP 6.6.1, with the potentials In_d, Ga_d_GW, Zn, O and H, at 450 eV, in a periodic amorphous cell of about 72 metal atoms, made self-consistent at the one k-point (¼, ¼, ¼). Each run begins with a rough one in PBEsol, which in a charged cell gives a BRMIX warning, as it starts from neutral atoms. Every run is a single point at a structure that r²SCAN relaxed in our DFT code, in a cell that a learned potential had quenched. A defect's structure is a minimum from a search about one site. It needn't be the lowest there, nor its charge the stable one. The cell has one defect for about 100 O, and a uniform background cancels any charge. Its O are matched to the perfect film's by the least movement, which also names any vacant site, and a distance from the defect is from the nearest of that site and its H. r²SCAN and LAK are meta-GGAs, and HSE06 is a screened hybrid. A quadrupole coupling, as NMR sees it, is C_Q = eQV_zz/h, where V_zz is the largest principal value in size of the electric field gradient at the nucleus, with the atoms at rest and no spin. η is that tensor's asymmetry, from 0 to 1, and near 1 the sign of C_Q means little. Q is 2.85783 for ²H, −25.58 for ¹⁷O, 772 for ¹¹⁵In, 107 for ⁷¹Ga and 122 for ⁶⁷Zn, in mb (Pyykkö, Mol. Phys. 116, 1328, 2018), the last good to 8%. The cores are frozen, so their polarisation is left out. The atoms described are any H, any hydroxyl's O, the nearest metal to any H on metal and, where electrons are trapped, the nearby metal or pair of metals whose spheres gain most s electrons in r²SCAN. Beside an H, those must also match the metals that hold the electrons in our DFT code. If that leaves no O or no metal, the most changed one is added, which is that within 4 Å whose 1s level the defect moves most, up or down. In, Ga and Zn count as bonded to O within 2.65, 2.35 and 2.5 Å, and to H within 2.45, 2.2 and 2.25, and H to O within 1.3. Against PySCF's r²SCAN with all electrons in 11 small molecules, the gradients at In, Ga and Zn were on average 10 to 12% too small with the usual potentials, and 2 to 4% with semicore ones, which free the next s and p shells. With either they were about 4% too small at O, and 3% too large at H. In four cells of amorphous InGaZnO₄, semicore potentials raised In's by 10%, Ga's by 9% and Zn's by 4%. No value here is corrected for that. In five defects' cells with the usual potentials, a cutoff of 600 eV or four k-points moved an element's in r²SCAN by under 1% on average. No larger cell was tried, and no second code has repeated a film. Against seven measured couplings of Zn, Ga and O in crystalline oxides and hydroxides, r²SCAN's median miss was 20%, which misses our bar of 15%, LAK's 20% and HSE06's 18%. r²SCAN's were 20 to 26% too small at three Ga, 43% at the one Zn, and up to 17% too large at three O. With semicore potentials, which we tried afterwards, its median miss was 18%. We found none at In or H, or in a film. Sites with no such form, which can be most of them, give no value. Two sites that lead to one form count once, and a quantity is over those that have it in all its methods. The methods share their atoms, so they can agree on a difference that is only the sample's scatter."], "members": [{"member": "In:Ga:Zn = 5:1:6, cooled at 10 K/ps", "note": "Over 5 values, with a standard error of about 6.3. In 5, the form is shallow in r²SCAN, and may ionise in a larger cell. In 5, the form is of a sort that in HSE06 is almost never as stable as charge +1, except in Ga-rich films with no In. In 3, the form lies over another that a wider search found at its site.", "r²SCAN": 26.6, "LAK": 27.9, "HSE06": 28.0}, {"member": "In:Ga:Zn = 2:1:3, cooled at 10 K/ps", "note": "Over 6 values, with a standard error of about 1.8. In 1, the form leaves a lasting rearrangement of the film. In 5, the form lies over another that a wider search found at its site. In 6, the form is of a sort that in HSE06 is almost never as stable as charge +1, except in Ga-rich films with no In. In 4, the form is shallow in r²SCAN, and may ionise in a larger cell.", "r²SCAN": 18.7, "LAK": 19.4, "HSE06": 19.4}, {"member": "In:Ga:Zn = 1:1:2, cooled at 30 K/ps", "note": "Over 12 values, with a standard error of about 1.7. In 4, the form is shallow in r²SCAN, and may ionise in a larger cell. In 2, the form leaves a lasting rearrangement of the film. In 4, the form lies over another that a wider search found at its site. In 12, the form is of a sort that in HSE06 is almost never as stable as charge +1, except in Ga-rich films with no In.", "r²SCAN": 22.5, "LAK": 23.7, "HSE06": 23.6}, {"member": "In:Ga:Zn = 0:1:1, cooled at 10 K/ps", "note": "Over 28 values, with a standard error of about 1.5. In 28, the form is of a sort that in HSE06 is almost never as stable as charge +1, except in Ga-rich films with no In. In 6, the form lies over another that a wider search found at its site. In 3, the form leaves a lasting rearrangement of the film.", "r²SCAN": 25.3, "LAK": 26.2, "HSE06": 26.4}], "agreement": {"margin": 8.9, "all methods": {"on_each_member's_sign": {"agree": 4, "disagree": 0}, "on_each_pair's_order": {"agree": 0, "disagree": 0, "too_close_to_tell": 6}}, "LAK against r²SCAN": {"on_each_member's_sign": {"agree": 4, "disagree": 0}, "on_each_pair's_order": {"agree": 0, "disagree": 0, "too_close_to_tell": 6}, "mean_difference": 1.02, "mean_absolute_difference_as_percent_of_the_mean_size": 4.4, "mean_absolute_difference_in_changes_between_members_as_percent_of_their_mean_size": null}, "HSE06 against r²SCAN": {"on_each_member's_sign": {"agree": 4, "disagree": 0}, "on_each_pair's_order": {"agree": 0, "disagree": 0, "too_close_to_tell": 6}, "mean_difference": 1.07, "mean_absolute_difference_as_percent_of_the_mean_size": 4.6, "mean_absolute_difference_in_changes_between_members_as_percent_of_their_mean_size": null}}}, {"quantity": "the mean over a film of the size of ⁷¹Ga's C_Q at the nearest metal to an H on metal at charge +1, in MHz", "methods_and_checks": ["Plane-wave PAW DFT in VASP 6.6.1, with the potentials In_d, Ga_d_GW, Zn, O and H, at 450 eV, in a periodic amorphous cell of about 72 metal atoms, made self-consistent at the one k-point (¼, ¼, ¼). Each run begins with a rough one in PBEsol, which in a charged cell gives a BRMIX warning, as it starts from neutral atoms. Every run is a single point at a structure that r²SCAN relaxed in our DFT code, in a cell that a learned potential had quenched. A defect's structure is a minimum from a search about one site. It needn't be the lowest there, nor its charge the stable one. The cell has one defect for about 100 O, and a uniform background cancels any charge. Its O are matched to the perfect film's by the least movement, which also names any vacant site, and a distance from the defect is from the nearest of that site and its H. r²SCAN and LAK are meta-GGAs, and HSE06 is a screened hybrid. A quadrupole coupling, as NMR sees it, is C_Q = eQV_zz/h, where V_zz is the largest principal value in size of the electric field gradient at the nucleus, with the atoms at rest and no spin. η is that tensor's asymmetry, from 0 to 1, and near 1 the sign of C_Q means little. Q is 2.85783 for ²H, −25.58 for ¹⁷O, 772 for ¹¹⁵In, 107 for ⁷¹Ga and 122 for ⁶⁷Zn, in mb (Pyykkö, Mol. Phys. 116, 1328, 2018), the last good to 8%. The cores are frozen, so their polarisation is left out. The atoms described are any H, any hydroxyl's O, the nearest metal to any H on metal and, where electrons are trapped, the nearby metal or pair of metals whose spheres gain most s electrons in r²SCAN. Beside an H, those must also match the metals that hold the electrons in our DFT code. If that leaves no O or no metal, the most changed one is added, which is that within 4 Å whose 1s level the defect moves most, up or down. In, Ga and Zn count as bonded to O within 2.65, 2.35 and 2.5 Å, and to H within 2.45, 2.2 and 2.25, and H to O within 1.3. Against PySCF's r²SCAN with all electrons in 11 small molecules, the gradients at In, Ga and Zn were on average 10 to 12% too small with the usual potentials, and 2 to 4% with semicore ones, which free the next s and p shells. With either they were about 4% too small at O, and 3% too large at H. In four cells of amorphous InGaZnO₄, semicore potentials raised In's by 10%, Ga's by 9% and Zn's by 4%. No value here is corrected for that. In five defects' cells with the usual potentials, a cutoff of 600 eV or four k-points moved an element's in r²SCAN by under 1% on average. No larger cell was tried, and no second code has repeated a film. Against seven measured couplings of Zn, Ga and O in crystalline oxides and hydroxides, r²SCAN's median miss was 20%, which misses our bar of 15%, LAK's 20% and HSE06's 18%. r²SCAN's were 20 to 26% too small at three Ga, 43% at the one Zn, and up to 17% too large at three O. With semicore potentials, which we tried afterwards, its median miss was 18%. We found none at In or H, or in a film. Sites with no such form, which can be most of them, give no value. Two sites that lead to one form count once, and a quantity is over those that have it in all its methods. The methods share their atoms, so they can agree on a difference that is only the sample's scatter."], "members": [{"member": "In:Ga:Zn = 5:1:6, cooled at 10 K/ps", "note": "Over 6 values, with a standard error of about 1.1.", "r²SCAN": 16.3, "LAK": 16.3, "HSE06": 17.0}, {"member": "In:Ga:Zn = 2:1:3, cooled at 10 K/ps", "note": "Over 4 values, with a standard error of about 3.9.", "r²SCAN": 17.1, "LAK": 17.2, "HSE06": 17.8}, {"member": "In:Ga:Zn = 1:1:2, cooled at 30 K/ps", "note": "Over 9 values, with a standard error of about 1.3. In 1, the form lies over another that a wider search found at its site. In 2, the form leaves a lasting rearrangement of the film.", "r²SCAN": 12.7, "LAK": 12.6, "HSE06": 13.3}, {"member": "In:Ga:Zn = 0:1:1, cooled at 10 K/ps", "note": "Over 14 values, with a standard error of about 1.6.", "r²SCAN": 17.0, "LAK": 17.0, "HSE06": 17.7}], "agreement": {"margin": 5.6, "all methods": {"on_each_member's_sign": {"agree": 4, "disagree": 0}, "on_each_pair's_order": {"agree": 0, "disagree": 0, "too_close_to_tell": 6}}, "LAK against r²SCAN": {"on_each_member's_sign": {"agree": 4, "disagree": 0}, "on_each_pair's_order": {"agree": 0, "disagree": 0, "too_close_to_tell": 6}, "mean_difference": 0.0, "mean_absolute_difference_as_percent_of_the_mean_size": 0.3, "mean_absolute_difference_in_changes_between_members_as_percent_of_their_mean_size": null}, "HSE06 against r²SCAN": {"on_each_member's_sign": {"agree": 4, "disagree": 0}, "on_each_pair's_order": {"agree": 0, "disagree": 0, "too_close_to_tell": 6}, "mean_difference": 0.675, "mean_absolute_difference_as_percent_of_the_mean_size": 4.3, "mean_absolute_difference_in_changes_between_members_as_percent_of_their_mean_size": null}}}, {"quantity": "the mean over a film of the size of ⁷¹Ga's C_Q at the nearest metal to an H on metal at charge −1 (with two electrons trapped on metals), in MHz", "methods_and_checks": ["Plane-wave PAW DFT in VASP 6.6.1, with the potentials In_d, Ga_d_GW, Zn, O and H, at 450 eV, in a periodic amorphous cell of about 72 metal atoms, made self-consistent at the one k-point (¼, ¼, ¼). Each run begins with a rough one in PBEsol, which in a charged cell gives a BRMIX warning, as it starts from neutral atoms. Every run is a single point at a structure that r²SCAN relaxed in our DFT code, in a cell that a learned potential had quenched. A defect's structure is a minimum from a search about one site. It needn't be the lowest there, nor its charge the stable one. The cell has one defect for about 100 O, and a uniform background cancels any charge. Its O are matched to the perfect film's by the least movement, which also names any vacant site, and a distance from the defect is from the nearest of that site and its H. r²SCAN and LAK are meta-GGAs, and HSE06 is a screened hybrid. A quadrupole coupling, as NMR sees it, is C_Q = eQV_zz/h, where V_zz is the largest principal value in size of the electric field gradient at the nucleus, with the atoms at rest and no spin. η is that tensor's asymmetry, from 0 to 1, and near 1 the sign of C_Q means little. Q is 2.85783 for ²H, −25.58 for ¹⁷O, 772 for ¹¹⁵In, 107 for ⁷¹Ga and 122 for ⁶⁷Zn, in mb (Pyykkö, Mol. Phys. 116, 1328, 2018), the last good to 8%. The cores are frozen, so their polarisation is left out. The atoms described are any H, any hydroxyl's O, the nearest metal to any H on metal and, where electrons are trapped, the nearby metal or pair of metals whose spheres gain most s electrons in r²SCAN. Beside an H, those must also match the metals that hold the electrons in our DFT code. If that leaves no O or no metal, the most changed one is added, which is that within 4 Å whose 1s level the defect moves most, up or down. In, Ga and Zn count as bonded to O within 2.65, 2.35 and 2.5 Å, and to H within 2.45, 2.2 and 2.25, and H to O within 1.3. Against PySCF's r²SCAN with all electrons in 11 small molecules, the gradients at In, Ga and Zn were on average 10 to 12% too small with the usual potentials, and 2 to 4% with semicore ones, which free the next s and p shells. With either they were about 4% too small at O, and 3% too large at H. In four cells of amorphous InGaZnO₄, semicore potentials raised In's by 10%, Ga's by 9% and Zn's by 4%. No value here is corrected for that. In five defects' cells with the usual potentials, a cutoff of 600 eV or four k-points moved an element's in r²SCAN by under 1% on average. No larger cell was tried, and no second code has repeated a film. Against seven measured couplings of Zn, Ga and O in crystalline oxides and hydroxides, r²SCAN's median miss was 20%, which misses our bar of 15%, LAK's 20% and HSE06's 18%. r²SCAN's were 20 to 26% too small at three Ga, 43% at the one Zn, and up to 17% too large at three O. With semicore potentials, which we tried afterwards, its median miss was 18%. We found none at In or H, or in a film. Sites with no such form, which can be most of them, give no value. Two sites that lead to one form count once, and a quantity is over those that have it in all its methods. The methods share their atoms, so they can agree on a difference that is only the sample's scatter."], "members": [{"member": "In:Ga:Zn = 5:1:6, cooled at 10 K/ps", "note": "Over 4 values, with a standard error of about 2.4. In 3, the form is shallow in r²SCAN, and may ionise in a larger cell. In 1, the form leaves a lasting rearrangement of the film. In 3, the form lies over another that a wider search found at its site. In 4, the form is of a sort that in HSE06 is almost never as stable as charge +1, except in Ga-rich films with no In. In 1, the form relaxes to another structure in HSE06.", "r²SCAN": 19.2, "LAK": 19.0, "HSE06": 19.9}, {"member": "In:Ga:Zn = 2:1:3, cooled at 10 K/ps", "note": "Over 4 values, with a standard error of about 2.7. In 3, the form is shallow in r²SCAN, and may ionise in a larger cell. In 2, the form lies over another that a wider search found at its site. In 4, the form is of a sort that in HSE06 is almost never as stable as charge +1, except in Ga-rich films with no In. In 2, the form leaves a lasting rearrangement of the film. In 1, the form relaxes to another structure in HSE06.", "r²SCAN": 17.9, "LAK": 18.0, "HSE06": 18.3}, {"member": "In:Ga:Zn = 1:1:2, cooled at 30 K/ps", "note": "Over 10 values, with a standard error of about 2.3. In 7, the form is shallow in r²SCAN, and may ionise in a larger cell. In 4, the form leaves a lasting rearrangement of the film. In 7, the form lies over another that a wider search found at its site. In 10, the form is of a sort that in HSE06 is almost never as stable as charge +1, except in Ga-rich films with no In.", "r²SCAN": 15.6, "LAK": 15.6, "HSE06": 16.1}, {"member": "In:Ga:Zn = 0:1:1, cooled at 10 K/ps", "note": "Over 12 values, with a standard error of about 1.7. In 4, the form lies over another that a wider search found at its site. In 12, the form is of a sort that in HSE06 is almost never as stable as charge +1, except in Ga-rich films with no In. In 2, the form is shallow in r²SCAN, and may ionise in a larger cell. In 2, the form leaves a lasting rearrangement of the film.", "r²SCAN": 18.7, "LAK": 18.7, "HSE06": 19.3}], "agreement": {"margin": 3.8, "all methods": {"on_each_member's_sign": {"agree": 4, "disagree": 0}, "on_each_pair's_order": {"agree": 0, "disagree": 0, "too_close_to_tell": 6}}, "LAK against r²SCAN": {"on_each_member's_sign": {"agree": 4, "disagree": 0}, "on_each_pair's_order": {"agree": 0, "disagree": 0, "too_close_to_tell": 6}, "mean_difference": -0.025, "mean_absolute_difference_as_percent_of_the_mean_size": 0.4, "mean_absolute_difference_in_changes_between_members_as_percent_of_their_mean_size": null}, "HSE06 against r²SCAN": {"on_each_member's_sign": {"agree": 4, "disagree": 0}, "on_each_pair's_order": {"agree": 0, "disagree": 0, "too_close_to_tell": 6}, "mean_difference": 0.55, "mean_absolute_difference_as_percent_of_the_mean_size": 3.1, "mean_absolute_difference_in_changes_between_members_as_percent_of_their_mean_size": null}}}]}